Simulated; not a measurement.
{"formula": "ScCu2In", "space_group": "P6_3/mmc", "property": "orbital make-up of the electronic states", "method": {"name": "r²SCAN, with Löwdin's projections of the states", "program": "our DFT code", "known_error": "In our tests on 61 crystals, our DFT code and VASP agreed within 0.05 eV on a centre and 1 point on a share nine times in ten, but another choice of orbitals often changes a share by 10 to 60% of itself, and typically moves a centre by 0.1 eV, or by 0.3 for an early metal's d and 0.7 for a metal's p."}, "notes": ["Our DFT code projects the states on free atoms' orbitals, made orthogonal by Löwdin's method, and our own script averages over energy, so counts and shares are approximate.", "A shell's centre is the mean energy of the middle 80% of its filled states, over all its element's atoms, and its marks are the means around their 10% and 90% points. Its count includes its share of the bonds, so a formally empty shell has one too.", "Energies are from the Fermi level, and states are counted down to −12 eV, or −17 for Sc 3d, In 5s and In 5p. A shell may have gaps between its marks, so its centre is a mean and needn't be a level. Weight in a distant band can pull a mark far out, and the centre too.", "Densities of states are of both spins, and are converged to about 5%, except beside narrow peaks and in dips. Those at the Fermi level are averaged over about 0.1 eV, so beside a steep edge they take in its tail.", "The rest of the states lies in shells that aren't named, such as most elements' outer s, or in no orbital, as between the atoms. Most metals' empty p shells aren't projected on, so their neighbours' counts and shares take in part of that weight.", "The d shell of Sc is wide enough to take in part of the neighbours' states, so its weight in the filled states and at the Fermi level can be too high.", "These states are calculated without spin–orbit coupling, which would split In 5p."], "caution": "The crystal's structure or ground state is in some doubt; see the notes after the results.", "values": {"filled_shells": {"Sc 3d": {"electrons_per_atom": 2.0, "centre_eV": -2.3, "lower_mark_eV": -5.5, "upper_mark_eV": -0.3}, "Cu 3d": {"electrons_per_atom": 9.7, "centre_eV": -3.7, "lower_mark_eV": -4.5, "upper_mark_eV": -2.8}, "In 5s": {"electrons_per_atom": 1.2, "centre_eV": -6.61, "lower_mark_eV": -8.5, "upper_mark_eV": -2.6}, "In 5p": {"electrons_per_atom": 3.0, "centre_eV": -3.05, "lower_mark_eV": -6.0, "upper_mark_eV": -0.8}}, "states_at_the_fermi_level_per_eV_per_atom": 0.35, "mean_states_per_eV_per_atom_in_ranges_from_the_fermi_level": {"−1.5 to 0 eV": 0.38, "−0.3 to 0 eV": 0.26, "0 to 0.3 eV": 0.39, "0 to 1.5 eV": 0.55}, "shares_at_the_fermi_level_percent": {"Sc 3d": 63, "In 5p": 12, "Cu 3d": 9, "In 5s": 1, "the rest": 14}, "states_at_the_fermi_level_per_eV_per_atom_of_its_element": {"Sc 3d": 0.87, "Cu 3d": 0.063, "In 5s": 0.015, "In 5p": 0.17}}, "structure": {"cell": {"a": 4.492, "c": 7.6}, "sites": [["Sc", "2a", 0, 0, 0], ["Cu", "4f", "1/3", "2/3", 0.597], ["In", "2c", "1/3", "2/3", 0.25]], "relaxed_in": "r²SCAN", "starting_structure": "a calculated one from the Open Quantum Materials Database"}, "ground_state": {"method": "r²SCAN", "program": "our DFT code", "energy_above_hull_meV_per_atom": 73, "magnetic_order": "none"}, "notes_on_the_results": {"notes": ["Within 1.5 eV of the Fermi level the density of states, per eV and atom and averaged over about 0.1 eV, is highest (0.92) at +1.30 eV. Within 1.5 eV of the Fermi level it is lowest (0.23) at −0.25 eV.", "The remaining notes are on the crystal's structure and ground state.", "Another structure of this formula, a measured one (COD 1524629) in space group Fm-3m, lies 64 meV per atom below the crystal."]}, "run_times": {"this_property": ["Our DFT code, r²SCAN single point with density of states (8 atoms, 405 k-points, 2,601-point k-mesh for the density of states): 67 s on 4 vCPUs (Intel Xeon)."]}}